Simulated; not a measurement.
{"formula": "ScRhPtAl", "space_group": "F-43m", "property": "relaxed structure and formation energy", "method": {"name": "r²SCAN", "program": "our DFT code", "known_error": "On alloys and other crystals with few anions or none in our tests, it missed measured formation enthalpies by 0.05 eV per atom and volumes by 1.5% on average. Its competing phases and elements may have used any of our builds. Put on one zero, their energies agreed within 0.13 meV per atom in nine of ten, but about one magnetic run in fifty ended in another state."}, "notes": ["A learned potential took the relaxation's first steps, and DFT finished it. No distortion of lower symmetry was looked for, except any that an order of spins or orbitals brings, so the crystal may be unstable against one.", "The values with spin–orbit coupling rest on a further run, with no atom moved. All the others leave it out. In our tests on six compounds, our DFT code and VASP differed by 0.01 eV per atom on average in the coupling's effect on the formation energy.", "The hull is built from a list of measured and predicted phases of these elements, in the same method. Most of those were relaxed by a learned potential and then loosely by DFT, which in a few left the potential's cell as it was.", "In our tests the cohesive energies of 22 transition metals missed by 0.4 eV per atom on average, and a compound carries its elements' errors in proportion.", "The states at the Fermi level are averaged over about 0.1 eV.", "The formation energy is relative to hcp Sc (ferromagnetic in r²SCAN, unlike the real metal; the moments lower that metal by about 40 meV per Sc atom), fcc Rh, fcc Pt and fcc Al.", "Our list of phases has no other structure of this formula, so none was compared."], "structure": {"cell": {"a": 6.266}, "sites": [["Sc", "4a", 0, 0, 0], ["Rh", "4c", 0.25, 0.25, 0.25], ["Pt", "4d", 0.75, 0.75, 0.75], ["Al", "4b", 0.5, 0.5, 0.5]], "relaxed_in": "r²SCAN", "before_relaxation": {"source": "a calculated one from the Alexandria database", "space_group": "F-43m", "cell": {"a": 6.309}, "sites": [["Sc", "4a", 0, 0, 0], ["Rh", "4c", 0.25, 0.25, 0.25], ["Pt", "4d", 0.75, 0.75, 0.75], ["Al", "4b", 0.5, 0.5, 0.5]]}}, "values": {"formation_energy_eV_per_atom": -1.147, "energy_above_hull_meV_per_atom": 96, "cohesive_energy_eV_per_atom": 5.83, "band_gap_eV": 0.0, "states_at_fermi_level_per_eV_per_atom": 0.69, "unenhanced_sommerfeld_coefficient_mJ_per_K2_per_mol_of_atoms": 1.62, "density_g_per_cm3": 9.99, "volume_Å3_per_atom": 15.38, "magnetic_order": "none", "list_of_orders": [{"order": "parallel spins", "energy_meV_per_magnetic_atom": -1.0}, {"order": "no moments", "energy_meV_per_magnetic_atom": 0}], "formation_energy_with_spin_orbit_eV_per_atom": -1.135, "band_gap_with_spin_orbit_eV": 0.0, "states_at_fermi_level_with_spin_orbit_per_eV_per_atom": 0.66, "dimensions_of_bonding": 3, "is_polar": false, "nearest_neighbours_Å": {"Rh–Al": 2.71, "Sc–Pt": 2.71}, "neighbours": {"Sc": "4 Pt at 2.71 Å, 4 Rh at 2.71 Å and 6 Al at 3.13 Å", "Rh": "4 Al at 2.71 Å, 4 Sc at 2.71 Å and 6 Pt at 3.13 Å", "Pt": "4 Sc at 2.71 Å, 4 Al at 2.71 Å and 6 Rh at 3.13 Å", "Al": "4 Rh at 2.71 Å, 4 Pt at 2.71 Å and 6 Sc at 3.13 Å"}, "lowest_mixture_of_other_formulas": [{"formula": "RhAl", "space_group": "Pm-3m", "share_of_atoms": 0.5, "formation_energy_eV_per_atom": -1.167, "structure_is_from": "the Materials Project"}, {"formula": "ScPt", "space_group": "Cmcm", "share_of_atoms": 0.5, "formation_energy_eV_per_atom": -1.32, "structure_is_from": "OQMD"}], "energy_above_that_mixture_meV_per_atom": 96}, "notes_on_the_results": {"notes": ["The ScPt in the mixture lies 15 meV per atom below a measured form, which is in space group Pm-3m (COD 1523662).", "This is the lowest state found from seven collinear starts. The list's distances and energies, per Rh, are from rougher runs with fewer k-points, on the structure relaxed from parallel spins. With the two compared states relaxed and with the full k-points, the lowest of them loses its moments."]}, "run_times": {"relaxation_and_ground_state": ["The learned potential PET-MAD, first guess at the structure, which DFT may not use (4 atoms): 10 s on 4 vCPUs (Intel Xeon).", "Our DFT code, r²SCAN single point, 12 runs: from 4 s (4 atoms, 8×8×8 k-mesh, light settings) to 33 s (8 atoms, 256 k-points, spin-polarised, light settings) on 4 vCPUs (Intel Xeon), summing to 2.2 min.", "Our DFT code, r²SCAN relaxation, 2 runs (4 atoms, 4 steps): 7 s (9×9×9 k-mesh) and 12 s (15×15×15 k-mesh) on 4 vCPUs (Intel Xeon).", "Our DFT code, r²SCAN relaxation, 2 runs (4 atoms, 15×15×15 k-mesh, spin-polarised, 4 steps): 10 to 12 s each on 16 vCPUs (AMD EPYC).", "Our DFT code, r²SCAN single point with band energies (4 atoms, 9×9×9 k-mesh, bands at 132 k-points): 12 s on 4 vCPUs (Intel Xeon).", "Our DFT code, r²SCAN single point with density of states (4 atoms, 13×13×13 k-mesh): 10 s on 4 vCPUs (Intel Xeon).", "Our DFT code, r²SCAN+SOC single point with density of states (4 atoms, 13×13×13 k-mesh): 10 s on 16 vCPUs (AMD EPYC).", "Together these used 21 vCPU-minutes."]}}